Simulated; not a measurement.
{"formula": "Sr3Te2S", "space_group": "I4/mmm", "property": "point defect", "of": {"defect": "Sr vacancy", "site": ["Sr", "2a", 0, 0, 0]}, "method": {"name": "r²SCAN+rVV10 supercell at one k-point, searched from several starting structures in PBEsol, corrected for its size, and set against HSE06's band edges", "program": "VASP 6.6.1, with our DFT code for the band edges and the permittivity, and pydefect 0.10.1 for the correction", "known_error": "This sort of defect wasn't checked systematically, but donors' levels deeper than 0.1 eV were 0.4 eV from measured ones on average, and anion vacancies' 0.6 eV, and localised holes were up to 0.8 eV too deep; formation energies were 0.5 eV off for Schottky and Frenkel pairs, nearly all in halides, and a like calculation of neutral oxygen vacancies was 0.8 eV off."}, "notes": ["Charges from +2 to −2 were calculated, in a supercell of 54 atoms whose images lie 13.7 Å apart. There, at one mean-value k-point, away from Γ, VASP relaxed 31 defect structures with PBEsol, and then, with r²SCAN+rVV10, the best at each charge that the defect held. A relaxation stops, often at its first step in the second functional, once it is predicted to gain under 4 meV more in the first or 8 meV in the second, and that gain is counted. One that runs out of steps may have up to 50 meV left. The size correction (after Kumagai and Oba) uses a static permittivity of 10.3 to 15.3 by axis. Of two sites it is on the one that is lowest at a charge of −2, by 0.55 eV in PBEsol. Its other charges were started only there, and on another site its levels may differ.", "At a charge of 0 or above, the vacancy's holes can bond the anions around it in many ways. So further starting structures brought those anions together, or moved one towards the empty site. The most promising new structures, if any, were also relaxed in r²SCAN+rVV10, and count where it finds them clearly lower. A still lower one isn't ruled out.", "The remaining notes are on the crystal's structure and ground state.", "The gap in r²SCAN+rVV10 is typically 20 to 30% too narrow, by our tests.", "With spin–orbit coupling a gap in r²SCAN+rVV10 is usually too narrow, so it needn't be nearer the real one than the gap without."], "caution": "Some of these results are doubtful; see the notes after them.", "values": {"host_band_gap_eV": 2.5, "stable_charges": null, "transition_levels": [{"charges": "0/-1", "above_valence_band_eV": null, "below_conduction_band_eV": null}, {"charges": "-1/-2", "above_valence_band_eV": 0.68, "below_conduction_band_eV": 1.82, "kind": "hole localised at the defect"}], "formation_energy_with_fermi_level_at_valence_band_top_eV": {"+2": 1.74, "0": null, "-1": 2.53, "-2": 3.21}, "formation_energy_with_fermi_level_in_mid_gap_eV": 0.71, "growth_for_these_energies": {"favours_the_defect": "most", "chemical_potentials_from_elements_at_0_K_eV": {"Sr": -4.08}, "in_equilibrium_with": ["the phases into which the crystal would decompose, in its place", "elemental Te", "solid SrTe from the Materials Project"]}, "opposite_growth": {"chemical_potentials_from_elements_at_0_K_eV": {"Sr": 0.0}, "in_equilibrium_with": ["the phases into which the crystal would decompose, in its place", "elemental Sr"], "adds_to_formation_energy_eV": 4.08}, "unpaired_electrons": {"-1": 1, "-2": 0}, "capture_of_a_carrier": {"charge_before": -1, "captures": "electron", "zero_phonon_line_eV": 1.82, "relaxation_energy_eV": 0.46, "mean_phonon_energy_meV": 16, "huang_rhys_factor": 27.7, "classical_barrier_to_nonradiative_capture_eV": 1.02, "emission_peak_if_radiative_eV": 1.37, "emission_width_at_300_K_eV": 0.37}}, "structure": {"cell": {"a": 4.589, "c": 19.305}, "sites": [["Sr", "2a", 0, 0, 0], ["Sr", "4e", 0, 0, 0.3433], ["Te", "4e", 0, 0, 0.168], ["S", "2b", 0, 0, 0.5]], "relaxed_in": "r²SCAN+rVV10", "starting_structure": "a calculated one from the Alexandria database"}, "ground_state": {"method": "r²SCAN+rVV10", "program": "our DFT code", "energy_above_hull_meV_per_atom": 64, "magnetic_order": "none"}, "notes_on_the_results": {"notes": ["Aligned by the mean electrostatic potential, HSE06's valence-band top lies 0.28 eV below r²SCAN+rVV10's, and its conduction-band bottom 0.15 eV above r²SCAN+rVV10's, whose gap is 2.07 eV with the supercell's settings. These values leave out spin–orbit coupling, which narrows the ground state's gap by 0.26 eV. Unless it is said below, a deep level stays put while those edges move, so its depth changes by that edge's shift.", "The level (0/−1) isn't given: a further hole may well be held like the one before it, but this method can't show how deeply. At the level (−1/−2) the hole is localised on a single Te (one with 5 Sr neighbours). Its energy is taken from the orbital that it empties, in the distorted cell with that orbital filled, since r²SCAN would spread it out, and moves with the valence-band top from r²SCAN to HSE06.", "At a charge of −2, its 2 nearest Te (at first 3.24 Å away) move about 0.1 Å inwards, and its 4 nearest S (at first 3.24 Å away) move about 0.3 Å outwards. At a charge of +2, one Te atom nearby moves 3.7 Å, into the empty site, and then has 2 S at 2.72 to 2.79 Å and 1 Te at 2.81 Å. At a charge of −1 the defect has the localised hole. 70% of its orbital is on one Te. The Te's 5 bonds to Sr, of 3.22 to 3.38 Å, lengthen by between 0.09 and 0.35 Å.", "At a charge of 0 it or the atoms near it can rearrange, but the best such structure that was found misses being stable by 0.45 eV where it comes nearest: one Te atom nearby moves 3.5 Å, into the empty site, and then has 2 S at 2.77 to 2.81 Å and 1 Sr at 3.28 Å.", "These energies put the crystal 64 meV per atom above its competing phases of other formulas, so it is taken as level with them, which narrows the chemical potentials' range or fixes them.", "At a charge of −1 the defect can capture an electron from the conduction-band bottom, which frees 1.82 eV. The atoms then move, by 3.4 amu^½ Å in mass-weighted distance, and give 0.46 eV to phonons, so the emission peaks at 1.37 eV. Of that relaxation, 0.19 eV is the correction for the cell's size, mostly for the ions' polarisation beyond it. The motion and its forces are only those within the cell. By the forces that set off that motion, the phonons' mean energy is 16 meV, and so the Huang–Rhys factor is 28. That makes the band 0.20 eV wide at half its height in the cold, and 0.37 eV at 300 K. The two states' parabolas cross 1.0 eV up, which is the classical barrier to capture without light. Any error in HSE06's gap passes into these energies. Stiff modes rule the phonons' mean energy, so the Huang–Rhys factor is a lower bound. In our tests in GaN, this method's emission peaks were 0.15 to 0.9 eV too low.", "These further numbers aren't settled. By r²SCAN+rVV10's own states, at +2, +1, 0, −1 and −2, without the trapped one, (+2/−2) lies 0.37 eV above the valence-band top, and the metastable (0/−1) lies 0.47 eV below the conduction-band bottom.", "Whether a charge more positive than 0 is stable isn't known, since that turns on an energy that this method can't give.", "These numbers aren't settled, and are only for information. The charges that came out stable are +2, −1 and −2. With the Fermi level at the valence-band top, the formation energy came out at 2.16 eV at a charge of +1 and 2.48 eV or less at 0. A bound isn't a run's energy, but that of the next charge with a weakly bound carrier added. Counted from the valence-band top, the runs put the level (+2/−1) at 0.26 eV.", "With the Fermi level less than 0.90 eV below the conduction-band bottom its energy is below zero, so it would form until it had pushed the Fermi level back. No growth is in equilibrium with so unstable a crystal. Its own atoms' chemical potentials are on average 0.06 eV higher than those that are used, and one element's may be many times that, which would shift the formation energies, but not the levels.", "At a charge of +2 it has in effect become Te on Sr's site beside a vacancy of Te. No barrier to that change was calculated, so a plain vacancy may persist, with other levels. Only the nearest neighbours are listed, so longer bonds may be left out. HSE06 often makes so wide a gap too narrow, by a few tenths of an eV or, in the widest, by over 2 eV, so levels may lie further from one edge or both than is given, and one just inside the true gap may be missed. The edges' error also passes into the formation energies of charged states, and of those with a shallow or localised carrier."]}, "run_times": {"this_property": ["Our DFT code, r²SCAN single point, 2 runs (6 atoms): 5 s (75 k-points) and 7 s (243 k-points) on 4 vCPUs (AMD EPYC).", "Our DFT code, r²SCAN single point with band energies, 4 runs (6 atoms): from 5 s (75 k-points, bands at 6 k-points) to 10 s (75 k-points, bands at 50 k-points) on 4 vCPUs, summing to 30 s.", "Our DFT code, HSE06 single point with band energies (6 atoms, 75 k-points, bands at 3 k-points): 66 s on 16 vCPUs (Intel Xeon).", "Our DFT code, r²SCAN DFPT Γ-point phonons, permittivity and Born charges with their ground state (6 atoms, 72 k-points, further k-points of its own for the field's response): 26 s on 16 vCPUs (Intel Xeon).", "pydefect, finite-size charge corrections, 32 runs: 2 to 3 s each on 4 vCPUs, summing to 83 s.", "Its runs, timed or not, include those on the perfect crystal, and any on an element, but not those behind its hull of competing phases."]}}